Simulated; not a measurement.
{"material": "amorphous C₆₀Si₃₁H₉ at 2.423 g/cm³", "nominal_atomic_percent": {"C": 60.0, "H": 9.0, "Si": 31.0}, "how_its_cells_were_made": "Learned potentials (NEPs) cooled 6 melts of about 110 atoms (starting temperature 3800 to 4000 K) at 8.2 to 35 K/ps, at the stated density. Of several coolings of each, the amorphous one of lowest energy was annealed by the learned potential PET-MAD. The amorphous ones were 4 from NEP89 and 2 from the NEP fitted to PBEsol. VASP, in r²SCAN+rVV10 without spin, then relaxed each glass's atoms at 0 K. Springs hindered gas molecules from forming while it was hot. The density is an input. So fast a quench leaves far more dangling bonds than a real film has, and the composition may really crystallise or unmix.", "cells": 6, "density": {"method": "It's an input.", "g_per_cm3": 2.42}, "pressure": {"method": "The static pressure at that density, in r²SCAN+rVV10 by our DFT code.", "known_error": "It was within 1.5 GPa of VASP's in 19 films. It depends on the quench, and isn't a prediction of a deposited film's stress.", "gpa": -0.7}, "thermal_conductivity": {"method": "Calculated by the harmonic theory of Allen and Feldman, in r²SCAN+rVV10 without spin, by our plane-wave PAW DFT code. That relaxed each cell's atoms again at its volume, to 0.003 eV/Å, and found its force constants by perturbation theory, at 500 eV and the k-point (¼, ¼, ¼). They were interpolated to 4×4×4 wavevectors, with the long-ranged forces of the Born charges. Those forces are left out in cells 1, 2, 3, 5 and 6, where the filled and empty levels at that k-point, which may be a defect's, lie within 0.5 eV, and the levels there are smeared by 0.05 eV. A mode's diffusivity sums its couplings to the others by the heat flux, and we gave that sum's delta function a Gaussian's standard deviation of 1.8 to 1.9 meV, which is four spacings of the lower half of the modes. The modes have Bose–Einstein statistics, and the structure is frozen at every temperature. Anharmonicity, the long free paths of sound waves, any electrons' heat and a film's interfaces are left out.", "known_error": "It failed its check, and can read far too low. For 17 films of silicon nitride, silicon and carbon at room temperature, it gave a median 0.7 of the measured value, and 0.4 to 1.0 for eight in ten. It told them apart no better than one constant does. Hydrogenated silicon came out at a third of the measured value, and a bulk diamond-like carbon at under a tenth. Three carbon films read 0.8 to 1.5 at room temperature, and 0.4 to 0.9 at 100 K.", "numerical_tests": "In tests on ten networks' cells, more k-points moved the value at 300 K by 1% or less, and the Born charges' forces by up to 3%. Twice the atoms raised silicon's by 11%. VASP's force constants, with our own sum, agreed within about 1% in one cell.", "cautions": ["Some of these results are doubtful; see the notes after them."], "at_300_k_w_per_m_k": 1.01, "its_standard_error_over_the_cells": 0.008, "by_cell_at_300_k_w_per_m_k": {"1": 0.999, "2": 1.05, "3": 1.0, "4": 1.0, "5": 0.999, "6": 1.01}, "thermal_diffusivity_at_300_k_mm2_per_s": 0.534, "by_temperature_w_per_m_k": {"100 K": 0.416, "150 K": 0.645, "200 K": 0.811, "250 K": 0.927, "300 K": 1.01, "400 K": 1.11, "500 K": 1.17, "600 K": 1.2}, "notes_on_the_results": {"cautions": ["In every cell, halving or doubling the Gaussian changes the value at 100 K by 11 to 21%."]}}, "minimum_thermal_conductivity": {"method": "Cahill and Pohl's formula, for comparison, with the speeds of sound from Voigt's averages of VASP's r²SCAN+rVV10 elastic constants. For those a learned potential proposed how the ions follow a strain.", "known_error": "For 17 films, the value at 300 K was a median 0.75 of the measured one, and 0.55 to 1.5 for eight in ten. It told them apart no better than one constant does.", "longitudinal_and_transverse_speeds_km_per_s": [9.74, 5.76], "at_300_k_w_per_m_k": 1.6, "at_high_temperature_w_per_m_k": 2.4}, "thermodynamics": {"method": "Our harmonic sums over the same r²SCAN+rVV10 modes of our DFT code, at constant volume.", "known_error": "They weren't checked against measurements. They leave out anharmonicity, expansion, the glass transition and the configurational entropy.", "heat_capacity_j_per_g_k": {"100 K": 0.179, "150 K": 0.346, "200 K": 0.509, "250 K": 0.655, "300 K": 0.78, "400 K": 0.976, "500 K": 1.11, "600 K": 1.21}, "vibrational_entropy_at_300_k_j_per_k_and_mole_of_atoms": 9.05, "zero_point_energy_mev_per_atom": 135.0}, "vibrations": {"method": "Our sums over the same harmonic r²SCAN+rVV10 modes and Allen–Feldman diffusivities of our DFT code, with the cells pooled. A participation ratio is 1 where all atoms share a mode's energy equally.", "known_error": "They weren't checked against measurements. In four cells of various glasses, VASP's wavenumbers agreed within about 5 cm⁻¹ (root mean square). So small a cell describes the lowest band poorly, and overstates a localised mode's participation ratio.", "columns": ["per cent of the modes", "their mean diffusivity in mm²/s", "per cent of the conductivity at 300 K", "their mean participation ratio at Γ", "per cent of the infrared intensity at Γ, by the Born charges of cell 4"], "by_wavenumber_per_cm": {"0 to 200": [6.9, 1.294, 32.1, 0.31, 0.4], "200 to 400": [21.3, 0.657, 44.4, 0.36, 4.5], "400 to 600": [19.6, 0.376, 18.0, 0.37, 14.5], "600 to 800": [18.6, 0.146, 4.4, 0.24, 46.0], "800 to 1000": [13.3, 0.069, 0.9, 0.12, 19.3], "1000 to 1200": [7.4, 0.033, 0.1, 0.09, 8.1], "1200 to 1400": [5.9, 0.025, 0.0, 0.07, 1.8], "1400 to 1600": [3.7, 0.015, 0.0, 0.05, 4.9], "1600 to 1800": [0.3, 0.034, 0.0, 0.06, 0.0], "2000 to 2200": [0.2, 0.0, 0.0, 0.01, 0.0], "2200 to 2400": [0.2, 0.0, 0.0, 0.01, 0.0], "2400 to 2600": [0.1, 0.0, 0.0, 0.01, 0.0], "2600 to 2800": [0.2, 0.0, 0.0, 0.01, 0.4], "2800 to 3000": [0.8, 0.0, 0.0, 0.01, 0.1], "3000 to 3200": [1.5, 0.0, 0.0, 0.01, 0.0], "3200 to 3400": [0.2, 0.0, 0.0, 0.01, 0.0]}}, "run_times": ["r²SCAN+rVV10 relaxation, perturbation theory and Allen–Feldman sums in our DFT code, 5 runs (107 to 110 atoms): 443 to 576 s each on 16 vCPUs (AMD EPYC).", "r²SCAN+rVV10 relaxation, perturbation theory with a field and Allen–Feldman sums in our DFT code (110 atoms): 673 s on 16 vCPUs (AMD EPYC)."]}